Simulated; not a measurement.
{"formula": "SmPaSe4", "space_group": "C2/m", "property": "band gap", "method": {"name": "HSE06, without phonons or spin–orbit coupling, but for the values that name the coupling", "program": "our DFT code", "known_error": "In our three tests on gaps that end in an empty f level, HSE06 without spin–orbit coupling lay 0 to 1.1 eV above the measured optical gap."}, "notes": ["Real 4f levels can lie within the gap, and absorb light below it.", "Coordinates of k are in the reciprocal axes of the conventional cell.", "The remaining notes are on the crystal's structure and ground state.", "Few compounds of Pa have been made, so a missing competing phase is likelier than usual.", "Sm is calculated as trivalent, with its 4f electrons held in the core, so their moment and levels are left out. Its PAW file is pslibrary's, regenerated with an added f projector that was set by agreement with VASP.", "Sm's empty 4f level may really lie below the conduction band, and narrow the gap.", "The ground state's values with spin–orbit coupling are our DFT code's without it, plus the changes that VASP finds in r²SCAN, since our DFT code can't add it with our PAW files that hold 4f electrons in the core."], "caution": "The crystal's structure or ground state is in some doubt; see the notes after the results.", "structure": {"cell": {"a": 14.273, "b": 4.198, "c": 7.188, "beta": 120.72}, "sites": [["Sm", "2a", 0, 0, 0], ["Pa", "2d", 0, 0.5, 0.5], ["Se", "4i", 0.1239, 0, 0.7766], ["Se", "4i", 0.3772, 0, 0.6922]], "relaxed_in": "r²SCAN+rVV10", "starting_structure": "a calculated one from the Alexandria database"}, "values": {"band_gap_eV": 1.83, "gap_type": "indirect", "valence_top_at": "zone-boundary point k = (1, 0, −0.5)", "conduction_bottom_at": "zone-boundary point k = (0.5, 0.5, 0)", "least_direct_gap_eV": 1.94, "least_direct_gap_at": "zone-boundary point k = (1, 0, −0.5)", "band_gap_with_spin_orbit_eV": 1.59, "least_direct_gap_with_spin_orbit_eV": 1.75}, "ground_state": {"method": "r²SCAN+rVV10", "program": "our DFT code", "energy_above_hull_meV_per_atom": 47, "band_gap_eV": 1.16, "band_gap_with_spin_orbit_eV": 0.92, "magnetic_order_without_4f_moments": "none"}, "notes_on_the_results": {"notes": ["The gap with spin–orbit coupling is HSE06's, less the 0.24 eV that the coupling takes from the gap in VASP's r²SCAN on this structure. That is only an estimate, and may be too wide, since VASP's band edges weren't searched for. The least direct gap with it is estimated in the same way. The coupling can't be added in our DFT code, since our PAW files with 4f electrons in the core are only scalar-relativistic.", "The remaining notes are on the crystal's structure and ground state.", "The ground state's band edges weren't searched for again with spin–orbit coupling, so its gap with that may be too wide."]}, "run_times": {"this_property": ["Our DFT code, HSE06 single point with band energies (6 atoms, 108 k-points, bands at 6 k-points): 2.0 min on 16 vCPUs (AMD EPYC)."]}}